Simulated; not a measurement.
{"series": "The ions of Cu(hfac)X, in the gas", "what_changes": "the ligand X", "about": "These values are gathered from the members' own records, and the series may have further members that aren't given here. A pair of members is compared in the methods that have both. The methods disagree on it if two put it in opposite orders, each by more than any stated margin, and it's otherwise too close to tell if one is within that margin. Signs are counted likewise. A percentage is null where the mean size is within the margin. Agreement between methods doesn't show that they're right.", "quantities": [{"quantity": "the vertical ionisation energy, in eV", "methods_and_checks": ["Single points in PySCF, in a triple-zeta basis with diffuse functions (quadruple zeta for CCSD(T)), on ωB97X-D3(BJ) structures, with a shared spin–orbit shift and, unless the value is vertical, zero-point energy. A member may never have been made. The check that follows covers only the members that are marked as within it. On 24 measured vertical ionisation energies of transition metals' compounds (d⁰ and d¹⁰ halides and oxides, metallocenes and two carbonyls), ωB97M-V is off by a mean of 0.22 eV (2.3%), which passes the limit of 5% that was set beforehand, as do its trends."], "members": [{"member": "CuH(hfac) (X = H)", "ωB97M-V": 10.05, "PBE0-D3(BJ)": 10.04, "r²SCAN-D4": 9.9, "B2GP-PLYP-D3(BJ)": 10.26}, {"member": "CuF(hfac) (X = F)", "ωB97M-V": 10.55, "PBE0-D3(BJ)": 10.48, "r²SCAN-D4": 10.11, "B2GP-PLYP-D3(BJ)": 10.74}, {"member": "Cu(hfac)2 (X = hfac, hexafluoroacetylacetonato)", "ωB97M-V": 9.99, "PBE0-D3(BJ)": 9.58, "r²SCAN-D4": 9.23, "B2GP-PLYP-D3(BJ)": 10.16}], "agreement": {"margin": 0.05, "all methods": {"on_each_member's_sign": {"agree": 3, "disagree": 0}, "on_each_pair's_order": {"agree": 3, "disagree": 0}}, "PBE0-D3(BJ) against ωB97M-V": {"on_each_member's_sign": {"agree": 3, "disagree": 0}, "on_each_pair's_order": {"agree": 3, "disagree": 0}, "mean_difference": -0.163, "mean_absolute_difference_as_percent_of_the_mean_size": 1.6, "mean_absolute_difference_in_changes_between_members_as_percent_of_their_mean_size": 71.4}, "r²SCAN-D4 against ωB97M-V": {"on_each_member's_sign": {"agree": 3, "disagree": 0}, "on_each_pair's_order": {"agree": 3, "disagree": 0}, "mean_difference": -0.45, "mean_absolute_difference_as_percent_of_the_mean_size": 4.4, "mean_absolute_difference_in_changes_between_members_as_percent_of_their_mean_size": 108.9}, "B2GP-PLYP-D3(BJ) against ωB97M-V": {"on_each_member's_sign": {"agree": 3, "disagree": 0}, "on_each_pair's_order": {"agree": 3, "disagree": 0}, "mean_difference": 0.19, "mean_absolute_difference_as_percent_of_the_mean_size": 1.9, "mean_absolute_difference_in_changes_between_members_as_percent_of_their_mean_size": 7.1}}}, {"quantity": "the adiabatic ionisation energy, in eV", "methods_and_checks": ["Single points in PySCF, in a triple-zeta basis with diffuse functions (quadruple zeta for CCSD(T)), on ωB97X-D3(BJ) structures, with a shared spin–orbit shift and, unless the value is vertical, zero-point energy. A member may never have been made. Each ion has the lowest form that any start reached. Other isomers weren't searched for, and may lie lower. The check that follows covers only the members that are marked as within it. On 23 measured adiabatic ionisation energies of transition metals' compounds (small oxides, carbonyls, Cp compounds and three monofluorides), ωB97M-V is off by a mean of 0.22 eV (2.9%), which passes the limit of 5% that was set beforehand, as do its trends."], "members": [{"member": "CuH(hfac) (X = H)", "note": "CuH(hfac)⁺ has 1 stretched or broken Cu–H bond (2.84 Å) and 1 new O–H contact at a bonding distance (0.97 Å). So this value isn't comparable with an intact ion's.", "ωB97M-V": 7.16, "PBE0-D3(BJ)": 7.33, "r²SCAN-D4": 7.85, "B2GP-PLYP-D3(BJ)": 6.65}, {"member": "CuF(hfac) (X = F)", "note": "The singlet of CuF(hfac)⁺ lies too close to its triplet to be sure of its spin.", "ωB97M-V": 10.1, "PBE0-D3(BJ)": 10.1, "r²SCAN-D4": 10.01, "B2GP-PLYP-D3(BJ)": 10.25}, {"member": "Cu(hfac)2 (X = hfac, hexafluoroacetylacetonato)", "note": "The singlet of Cu(hfac)2⁺ lies too close to its triplet to be sure of its spin.", "ωB97M-V": 9.52, "PBE0-D3(BJ)": 9.44, "r²SCAN-D4": 9.27, "B2GP-PLYP-D3(BJ)": 9.68}], "agreement": {"margin": 0.05, "all methods": {"on_each_member's_sign": {"agree": 3, "disagree": 0}, "on_each_pair's_order": {"agree": 3, "disagree": 0}}, "PBE0-D3(BJ) against ωB97M-V": {"on_each_member's_sign": {"agree": 3, "disagree": 0}, "on_each_pair's_order": {"agree": 3, "disagree": 0}, "mean_difference": 0.03, "mean_absolute_difference_as_percent_of_the_mean_size": 0.9, "mean_absolute_difference_in_changes_between_members_as_percent_of_their_mean_size": 8.5}, "r²SCAN-D4 against ωB97M-V": {"on_each_member's_sign": {"agree": 3, "disagree": 0}, "on_each_pair's_order": {"agree": 3, "disagree": 0}, "mean_difference": 0.117, "mean_absolute_difference_as_percent_of_the_mean_size": 3.8, "mean_absolute_difference_in_changes_between_members_as_percent_of_their_mean_size": 32.0}, "B2GP-PLYP-D3(BJ) against ωB97M-V": {"on_each_member's_sign": {"agree": 3, "disagree": 0}, "on_each_pair's_order": {"agree": 3, "disagree": 0}, "mean_difference": -0.0667, "mean_absolute_difference_as_percent_of_the_mean_size": 3.1, "mean_absolute_difference_in_changes_between_members_as_percent_of_their_mean_size": 22.8}}}, {"quantity": "the adiabatic electron affinity, in eV", "methods_and_checks": ["Single points in PySCF, in a triple-zeta basis with diffuse functions (quadruple zeta for CCSD(T)), on ωB97X-D3(BJ) structures, with a shared spin–orbit shift and, unless the value is vertical, zero-point energy. A member may never have been made. Each ion has the lowest form that any start reached. Other isomers weren't searched for, and may lie lower. The check that follows covers only the members that are marked as within it. On 36 measured adiabatic electron affinities of transition metals' compounds (mostly oxides and carbonyls, with only two halides), ωB97M-V is off by a mean of 0.20 eV (9.8%), which passes the limit of 12% that was set beforehand, as do its trends."], "members": [{"member": "CuH(hfac) (X = H)", "note": "The double hybrid lies 0.63 eV outside the other functionals' range for this value. Either side may be wrong, as where one determinant describes a species badly.", "ωB97M-V": 2.91, "PBE0-D3(BJ)": 2.77, "r²SCAN-D4": 2.74, "B2GP-PLYP-D3(BJ)": 3.54}, {"member": "CuF(hfac) (X = F)", "ωB97M-V": 3.12, "PBE0-D3(BJ)": 2.94, "r²SCAN-D4": 2.91, "B2GP-PLYP-D3(BJ)": 3.7}, {"member": "Cu(hfac)2 (X = hfac, hexafluoroacetylacetonato)", "ωB97M-V": 2.96, "PBE0-D3(BJ)": 2.8, "r²SCAN-D4": 2.72, "B2GP-PLYP-D3(BJ)": 3.48}], "agreement": {"margin": 0.05, "all methods": {"on_each_member's_sign": {"agree": 3, "disagree": 0}, "on_each_pair's_order": {"agree": 2, "disagree": 0, "too_close_to_tell": 1}}, "PBE0-D3(BJ) against ωB97M-V": {"on_each_member's_sign": {"agree": 3, "disagree": 0}, "on_each_pair's_order": {"agree": 2, "disagree": 0, "too_close_to_tell": 1}, "mean_difference": -0.16, "mean_absolute_difference_as_percent_of_the_mean_size": 5.3, "mean_absolute_difference_in_changes_between_members_as_percent_of_their_mean_size": 19.0}, "r²SCAN-D4 against ωB97M-V": {"on_each_member's_sign": {"agree": 3, "disagree": 0}, "on_each_pair's_order": {"agree": 2, "disagree": 0, "too_close_to_tell": 1}, "mean_difference": -0.207, "mean_absolute_difference_as_percent_of_the_mean_size": 6.9, "mean_absolute_difference_in_changes_between_members_as_percent_of_their_mean_size": 33.3}, "B2GP-PLYP-D3(BJ) against ωB97M-V": {"on_each_member's_sign": {"agree": 3, "disagree": 0}, "on_each_pair's_order": {"agree": 2, "disagree": 0, "too_close_to_tell": 1}, "mean_difference": 0.577, "mean_absolute_difference_as_percent_of_the_mean_size": 19.2, "mean_absolute_difference_in_changes_between_members_as_percent_of_their_mean_size": 52.4}}}, {"quantity": "the peak of the total cross section for ionisation by electrons, in Å²", "methods_and_checks": ["The binary-encounter-Bethe (BEB) model, on PySCF's Hartree–Fock orbitals with its threshold moved to DFT's ionisation energy, or on G₀W₀'s levels from ωB97X-D3(BJ). Both have core potentials beyond Ne. On 1 measured peak cross section of a transition metal's compound, BEB on Hartree–Fock's levels is off by 0.30 Å² (2.0%), but that is too few to judge."], "members": [{"member": "CuH(hfac) (X = H)", "BEB on Hartree–Fock's levels": 17.3, "BEB on G₀W₀'s levels": 21.1}, {"member": "CuF(hfac) (X = F)", "BEB on Hartree–Fock's levels": 17.5, "BEB on G₀W₀'s levels": 21.3}, {"member": "Cu(hfac)2 (X = hfac, hexafluoroacetylacetonato)", "BEB on Hartree–Fock's levels": 31.2, "BEB on G₀W₀'s levels": 38.2}], "agreement": {"BEB on G₀W₀'s levels against BEB on Hartree–Fock's levels": {"on_each_member's_sign": {"agree": 3, "disagree": 0}, "on_each_pair's_order": {"agree": 3, "disagree": 0}, "mean_difference": 4.87, "mean_absolute_difference_as_percent_of_the_mean_size": 22.1, "mean_absolute_difference_in_changes_between_members_as_percent_of_their_mean_size": 23.0}}}, {"quantity": "the mean static electronic polarisability, in Å³", "methods_and_checks": ["ωB97M-V without its VV10 term, in PySCF, with all electrons in x2c-TZVPPall and diffuse functions. The polarisability is the electronic part alone, from the dipole in small static fields. The check that follows covers only the members that are marked as within it. On 16 measured polarisabilities (of hydrides, halides, three metallocenes and OsO4), ωB97M-V is off by a mean of 0.31 Å³ (3.6%), which passes the limit of 6% that was set beforehand, as do its trends."], "members": [{"member": "CuH(hfac) (X = H)", "ωB97M-V": 15.3}, {"member": "CuF(hfac) (X = F)", "ωB97M-V": 14.5}, {"member": "Cu(hfac)2 (X = hfac, hexafluoroacetylacetonato)", "ωB97M-V": 25.9}]}]}